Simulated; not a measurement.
{"formula": "BaFe2(SeO3)4", "space_group": "P2/c", "property": "lattice thermal conductivity", "of": {"temperature_K": 600}, "method": {"name": "the phonons' Boltzmann equation with three-phonon, four-phonon and isotope scattering but none by spins, and wave-like tunnelling between branches, on forces from r²SCAN+U", "program": "The DFT code, phono3py 4.13 and FourPhonon 1.3, with our own scripts for the force constants", "known_error": "In our test of r²SCAN near 300 K on 7 crystals with such strongly damped phonons, it was typically a factor of 1.4 from the measured value, and mostly too low. None of those was a metal or a magnet, or held hydrogen."}, "notes": ["The conductivity is a mean over directions, for the perfect lattice as it is at 0 K, whether or not that survives to this temperature.", "The force constants were fitted to the forces in 36 randomly displaced supercells, with Born charges found by perturbation theory with PBEsol+U, on the crystal as relaxed in that, with a U of 3.5 eV on Fe.", "The forces are those of the antiferromagnetic state that was calculated, at 0 K. Heat that the spins carry is left out, and so is their scattering of phonons. That scattering would lower the lattice's part, above all where the spins are disordered. In our test at 300 K, MnF₂, MnO and MnTe, and NiO and Fe₂O₃ with a U, came out at 0.7 to 1.4 times their measured conductivities, but Cr₂O₃ at 3.4 times.", "The strongest bonds set the cubic forces' share, which says little of a loosely held atom.", "The carriers' medians are weighted by the heat that each mode carries, and that of the free path needn't be the product of the other two. These medians follow whichever modes still carry the heat, so more scattering can raise them.", "Branches are counted from the lowest at each wavevector.", "The phonons' mesh has 135 wavevectors, and a listed mode's share of the heat is that of all its equivalent wavevectors together. The modes nearest Γ also stand for the longer waves that the mesh misses, so their shares, and those of the lowest frequencies, depend on the mesh. The four-phonon rates are sampled at random, so the lifetime and share of a mode that is scattered mostly that way can be far off.", "Tunnelling between branches is in the conductivity, and is left out of the shares of the heat and of the medians.", "An element's sites are numbered in the order in which the structure lists them.", "The heat capacity and the diffusivity too are the vibrations' alone.", "Wavevectors q are in the reciprocal axes of the conventional cell.", "The remaining notes are on the crystal's structure and ground state.", "In our tests on oxides, the gap in r²SCAN with a U missed measured ones by 0.5 eV on average, and was about as often too wide as too narrow.", "r²SCAN+U can choose the wrong magnetic order, or give one to a crystal that really has none."], "caution": "Some of these results are doubtful; see the notes after them.", "structure": {"cell": {"a": 10.147, "b": 5.262, "c": 13.892, "beta": 130.37}, "sites": [["Ba", "2e", 0, 0.4333, 0.25], ["Fe", "2a", 0, 0, 0], ["Fe", "2b", 0.5, 0.5, 0], ["Se", "4g", 0.2529, 0.4946, 0.095], ["Se", "4g", 0.342, 0.0075, 0.8179], ["O", "4g", 0.0907, 0.3124, 0.9689], ["O", "4g", 0.1382, 0.0784, 0.1852], ["O", "4g", 0.1857, 0.2112, 0.5281], ["O", "4g", 0.2962, 0.2881, 0.852], ["O", "4g", 0.3501, 0.1938, 0.4178], ["O", "4g", 0.4214, 0.4481, 0.099]], "relaxed_in": "r²SCAN+U (U = 2.5 eV on Fe)", "starting_structure": "a measured one from the Crystallography Open Database"}, "values": {"conductivity_W_per_m_K": 0.96, "conductivity_by_axis_W_per_m_K": {"a": 0.9, "b": 1.1, "c": 0.81}, "principal_conductivities_W_per_m_K": [0.81, 0.97, 1.1], "isotopically_pure_conductivity_W_per_m_K": 0.96, "conductivity_in_100_nm_grains_W_per_m_K": 0.92, "conductivity_by_axis_within_one_100_nm_grain_W_per_m_K": {"a": 0.85, "b": 1.1, "c": 0.77}, "frequency_below_which_heat_is_carried_in_100_nm_grains_cm-1": {"50%": 53, "90%": 287}, "percent_of_heat_by_the_lowest_three_branches_in_100_nm_grains": 42, "lattice_thermal_diffusivity_mm2_per_s": 0.37, "isochoric_heat_capacity_MJ_per_m3_K": 2.57, "heat_carriers": {"median_free_path_nm": 3.1, "median_speed_km_per_s": 1.8, "median_lifetime_ps": 1.9, "percent_of_heat_capacity_that_carries_half_the_heat": 0.83}, "frequency_below_which_heat_is_carried_cm-1": {"50%": 49, "90%": 272}, "percent_of_heat_by_frequency_cm-1": {"0 to 50": 53, "50 to 100": 20, "100 to 150": 7, "150 to 200": 4, "200 to 250": 4, "250 to 300": 3, "300 to 350": 2, "350 to 400": 0, "400 to 450": 1, "over 450": 4}, "percent_of_heat_by_branch": {"1": 14, "2": 17, "3": 15, "4": 7, "5": 6, "6": 2, "7 to 114": 39}, "modes_that_carry_the_most_heat": [{"branch": 3, "at": "q = (1/5, 0, −1/3)", "equivalent_wavevectors": 2, "frequency_cm-1": 31, "speed_km_per_s": 3.7, "lifetime_ps": 9.2, "percent_of_heat": 6.3}, {"branch": 1, "at": "q = (1/5, 0, 0)", "equivalent_wavevectors": 2, "frequency_cm-1": 22, "speed_km_per_s": 2.5, "lifetime_ps": 13, "percent_of_heat": 4.5}, {"branch": 3, "at": "q = (1/5, 0, 0)", "equivalent_wavevectors": 2, "frequency_cm-1": 35, "speed_km_per_s": 3.4, "lifetime_ps": 4.6, "percent_of_heat": 2.9}, {"branch": 5, "at": "q = (0, 0, 1/3)", "equivalent_wavevectors": 2, "frequency_cm-1": 45, "speed_km_per_s": 3.7, "lifetime_ps": 3.9, "percent_of_heat": 2.8}, {"branch": 2, "at": "q = (1/5, 0, 0)", "equivalent_wavevectors": 2, "frequency_cm-1": 22, "speed_km_per_s": 2.5, "lifetime_ps": 8.1, "percent_of_heat": 2.8}, {"branch": 2, "at": "q = (1/5, 0, −1/3)", "equivalent_wavevectors": 2, "frequency_cm-1": 21, "speed_km_per_s": 2.5, "lifetime_ps": 8.6, "percent_of_heat": 2.7}, {"branch": 4, "at": "q = (1/5, 1/9, 0)", "equivalent_wavevectors": 4, "frequency_cm-1": 49, "speed_km_per_s": 3.0, "lifetime_ps": 3.2, "percent_of_heat": 2.5}, {"branch": 2, "at": "q = (0, 1/9, 0)", "equivalent_wavevectors": 2, "frequency_cm-1": 18, "speed_km_per_s": 2.4, "lifetime_ps": 9.4, "percent_of_heat": 2.2}], "heat_capacity_weighted_anharmonic_linewidth_percent_of_frequency": 7.5, "that_linewidth_without_four_phonon_scattering_percent": 4.7, "cubic_forces_at_classical_thermal_displacements_percent_of_harmonic": 23, "four_phonon_percent_of_heat_carrying_phonons_scattering": 36, "tunnelling_percent_of_conductivity": 58}, "ground_state": {"method": "r²SCAN+U", "program": "dft", "energy_above_hull_meV_per_atom": 0, "magnetic_order": "antiferromagnetic"}, "notes_on_the_results": {"notes": ["The direction of the lowest principal value lies 2° from c.", "The conductivity would be 33% higher without four-phonon scattering, and unchanged in the relaxation-time approximation.", "Our own correction for the longest sound waves, which phono3py's mesh samples poorly, gives 7% of the conductivity.", "The grains' walls are taken to scatter every phonon. The conductivity in grains includes 0.55 W/(m K) of tunnelling, which was calculated again with the walls' scattering added to the modes' widths. The values by axis within one grain include tunnelling.", "Tunnelling isn't calculated again for the mean values without four-phonon scattering and with one isotope of each element, but is held at 0.55 W/(m K).", "By the fitted force constants, the lowest optical mode at Γ is 44 cm⁻¹, with 50% of its kinetic energy on Se (28% on Se1 and 23% on Se2), 25% on O and 19% on Fe; and the lowest mode of the waves that double the cell, at q = (1/2, 0, 0), is 31 cm⁻¹, with 42% of its kinetic energy on Ba, 32% on Se (24% on Se2) and 23% on O. Under 40 cm⁻¹ the fit can be off by tens of cm⁻¹, and can hide a weak instability. A mode can be low because its atoms are heavy, so these shares needn't show which atom is held most loosely.", "At 600 K its phonons are strongly damped. Heat then also shifts their frequencies, which is left out, and can change the value by a third or more.", "A separate calculation of its harmonic spectrum, by frozen waves, found no imaginary mode at its own wavevectors."]}, "run_times": {"this_property": ["Drawing of randomly displaced supercells: 8 s on 4 vCPUs (Intel Xeon).", "r²SCAN+U single point, 40 runs (spin-polarised): from 26 s (228 atoms, 1 k-point) to 8.1 min (380 atoms, 2 k-points) on 16 vCPUs, summing to 2.5 h.", "PBEsol+U single point, 2 runs (76 atoms, spin-polarised): 27 s (16 k-points) and 52 s (45 k-points) on 16 vCPUs (AMD EPYC).", "PBEsol+U relaxation (76 atoms, 16 k-points, spin-polarised, 7 steps): 69 s on 16 vCPUs (AMD EPYC).", "PBEsol+U single point with band energies, 3 runs (76 atoms, 45 k-points, spin-polarised): from 88 s (bands at 10 k-points) to 3.9 min (bands at 50 k-points) on 16 vCPUs (AMD EPYC), summing to 8.1 min.", "PBEsol+U DFPT permittivity and Born charges with their ground state (76 atoms, 18 k-points, further k-points of its own for the field's response, spin-polarised): 2.8 min on 16 vCPUs (AMD EPYC).", "phono3py and FourPhonon, phonon Boltzmann transport with three-phonon scattering and randomly sampled four-phonon processes, after a fit of force constants to given forces (38 atoms, 135 three-phonon q-points): 15 min on 16 vCPUs (AMD EPYC).", "Together these used 48 vCPU-hours."]}}